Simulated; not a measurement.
{"formula": "Mg4Pd2CuAu", "space_group": "R-3m", "property": "orbital make-up of the electronic states", "method": {"name": "r²SCAN, with Löwdin's projections of the states", "program": "our DFT code", "known_error": "In our tests on 61 crystals, our DFT code and VASP agreed within 0.05 eV on a centre and 1 point on a share nine times in ten, but another choice of orbitals often changes a share by 10 to 60% of itself, and typically moves a centre by 0.1 eV, or by 0.3 for an early metal's d and 0.7 for a metal's p."}, "notes": ["Our DFT code projects the states on free atoms' orbitals, made orthogonal by Löwdin's method, and our own script averages over energy, so counts and shares are approximate.", "A shell's centre is the mean energy of the middle 80% of its filled states, over all its element's atoms, and its marks are the means around their 10% and 90% points. Its count includes its share of the bonds, so a formally empty shell has one too.", "Energies are from the Fermi level, and states are counted down to −12 eV. A shell may have gaps between its marks, so its centre is a mean and needn't be a level. Weight in a distant band can pull a mark far out, and the centre too.", "Densities of states are of both spins, and are converged to about 5%, except beside narrow peaks and in dips. Those at the Fermi level are averaged over about 0.1 eV, so beside a steep edge they take in its tail.", "These states are calculated without spin–orbit coupling, which would split Au 5d."], "caution": "Some of these results are doubtful; see the notes after them.", "values": {"filled_shells": {"Pd 4d": {"electrons_per_atom": 9.7, "centre_eV": -3.12, "lower_mark_eV": -4.4, "upper_mark_eV": -2.2}, "Cu 3d": {"electrons_per_atom": 9.9, "centre_eV": -3.01, "lower_mark_eV": -3.7, "upper_mark_eV": -2.4}, "Au 5d": {"electrons_per_atom": 9.8, "centre_eV": -5.28, "lower_mark_eV": -5.8, "upper_mark_eV": -3.8}}, "states_at_the_fermi_level_per_eV_per_atom": 0.34, "mean_states_per_eV_per_atom_in_ranges_from_the_fermi_level": {"−1.5 to 0 eV": 0.33, "−0.3 to 0 eV": 0.33, "0 to 0.3 eV": 0.31, "0 to 1.5 eV": 0.27}, "shares_at_the_fermi_level_percent": {"Pd 4d": 12, "Cu 3d": 3, "Au 5d": 2, "the rest": 83}, "states_at_the_fermi_level_per_eV_per_atom_of_its_element": {"Pd 4d": 0.16, "Cu 3d": 0.071, "Au 5d": 0.054}}, "structure": {"cell": {"a": 4.49, "c": 22.047}, "sites": [["Mg", "6c", 0, 0, 0.1234], ["Mg", "6c", 0, 0, 0.3736], ["Pd", "6c", 0, 0, 0.2514], ["Cu", "3a", 0, 0, 0], ["Au", "3b", 0, 0, 0.5]], "relaxed_in": "r²SCAN", "starting_structure": "a calculated one from the Alexandria database"}, "ground_state": {"method": "r²SCAN", "program": "our DFT code", "energy_above_hull_meV_per_atom": 36, "magnetic_order": "none"}, "notes_on_the_results": {"notes": ["Within 1.5 eV of the Fermi level the density of states, per eV and atom and averaged over about 0.1 eV, is highest (0.40) at −1.05 eV. Within 1.5 eV of the Fermi level it is lowest (0.22) at the lower end of that range.", "The rest of the states lies in shells that aren't named, such as most elements' outer s, or in no orbital, as between the atoms. At the Fermi level it is so large that the named shells are a poor description. Most metals' empty p shells aren't projected on, so their neighbours' counts and shares take in part of that weight."]}, "run_times": {"this_property": ["Our DFT code, r²SCAN single point with density of states (8 atoms, 9×9×9 k-mesh, 17×17×17 k-mesh for the density of states): 23 s on 16 vCPUs (AMD EPYC)."]}}